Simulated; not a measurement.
{"formula": "Bi2GeSe4", "space_group": "R-3m", "property": "band gap", "method": {"name": "HSE06, without phonons or spin–orbit coupling, but for the values that name the coupling", "program": "dft", "known_error": "In our tests on 56 compounds of Tl, Pb or Bi, HSE06 without spin–orbit coupling missed the measured gap by 0.5 eV on average, and was usually too wide."}, "notes": ["The change that spin–orbit coupling makes to the gap is from HSE06 made self-consistent with it.", "The gap with the coupling is the one to compare with measurement.", "In our tests on 16 gaps under 4 eV, HSE06 with the coupling was 0.2 eV narrower than measured on average, and it can be 1 eV narrower in an ionic crystal.", "Coordinates of k are in the reciprocal axes of the conventional cell.", "The remaining notes are on the crystal's structure and ground state.", "The ground state's two gaps alone don't show whether spin–orbit coupling has inverted the bands."], "caution": "Some of these results are doubtful; see the notes after them.", "values": {"band_gap_eV": 0.86, "gap_type": "direct", "valence_top_at": "zone-boundary point k = (0, 0, 1.5)", "conduction_bottom_at": "zone-boundary point k = (0, 0, 1.5)", "least_direct_gap_eV": 0.86, "band_gap_with_spin_orbit_eV": 0.32, "least_direct_gap_with_spin_orbit_eV": 0.32}, "structure": {"cell": {"a": 4.092, "c": 39.117}, "sites": [["Bi", "6c", 0, 0, 0.4237], ["Ge", "3a", 0, 0, 0], ["Se", "6c", 0, 0, 0.1307], ["Se", "6c", 0, 0, 0.2935]], "relaxed_in": "r²SCAN+rVV10", "starting_structure": "a calculated one from the Alexandria database"}, "ground_state": {"method": "r²SCAN+rVV10", "program": "dft", "energy_above_hull_meV_per_atom": 27, "band_gap_eV": 0.66, "band_gap_with_spin_orbit_eV": 0.2, "magnetic_order": "none"}, "notes_on_the_results": {"notes": ["In so narrow a gap the coupling may have inverted the bands, which this calculation doesn't check."]}, "run_times": {"this_property": ["HSE06 single point with band energies (7 atoms, 100 k-points, bands at 4 k-points): 54 s on 16 vCPUs (AMD EPYC).", "HSE06+SOC single point with band energies, 3 runs (7 atoms, 100 k-points): from 2.7 min (bands at 1 k-point) to 5.5 min (bands at 3 k-points) on 32 vCPUs (Intel Xeon), summing to 13 min.", "Together these used 7.2 vCPU-hours."]}}